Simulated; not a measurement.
{"material": "amorphous As₃₅Ge₂₃Se₄₂", "nominal_atomic_percent": {"As": 35.0, "Ge": 23.0, "Se": 42.0}, "how_its_cells_were_made": "A learned potential (a NEP) cooled 6 melts of about 99 atoms (starting temperature 1200 K) at 0.7 K/ps, under 0.3 GPa, and another, PET-MAD, annealed them. VASP, in r²SCAN+rVV10 without spin, then relaxed each glass's atoms and volume at 0 K. The melts were cooled under a load, which was chosen to bring six trial glasses near their measured densities. So fast a quench leaves more disorder than a real glass has, and the composition may really crystallise or unmix.", "cell": "Number 4 of 6. One cell's values scatter about the glass's.", "atoms_in_the_cell": {"As": 34, "Ge": 23, "Se": 41}, "structure": {"method": "A learned potential's quench, last relaxed in r²SCAN+rVV10 by our DFT code.", "cubic_cell_side_angstrom": 14.08, "positions_angstrom": {"As": [[13.43, 2.85, 7.93], [11.28, 11.66, 10.96], [1.77, 3.4, 7.47], [7.7, 11.88, 4.22], [0.82, 10.9, 12.52], [5.56, 6.76, 0.33], [0.07, 10.86, 10.15], [13.88, 3.23, 0.53], [10.42, 3.82, 6.51], [8.1, 3.79, 9.68], [5.2, 5.79, 7.88], [8.01, 0.21, 4.79], [5.43, 4.48, 13.38], [8.08, 3.68, 7.22], [10.21, 0.44, 5.81], [2.08, 3.33, 9.99], [8.3, 13.38, 9.68], [1.89, 5.34, 3.22], [12.04, 7.59, 11.15], [9.46, 13.03, 11.93], [3.18, 6.47, 1.19], [0.24, 8.64, 13.17], [7.54, 6.07, 7.06], [12.9, 11.57, 7.32], [11.13, 6.25, 6.62], [7.73, 2.8, 1.38], [6.66, 0.07, 13.25], [13.77, 2.88, 10.38], [12.19, 13.44, 9.48], [6.28, 2.05, 9.77], [5.28, 2.98, 1.27], [6.42, 5.82, 4.83], [1.97, 12.05, 9.14], [2.13, 13.77, 10.89]], "Ge": [[3.7, 10.5, 9.98], [13.18, 5.34, 7.7], [4.02, 10.19, 3.32], [6.01, 11.66, 6.07], [0.69, 8.95, 8.7], [1.75, 8.58, 1.06], [10.51, 5.5, 3.22], [10.53, 7.93, 0.69], [5.53, 8.13, 4.88], [8.59, 7.39, 11.67], [10.25, 0.56, 10.27], [12.74, 12.05, 12.93], [8.36, 0.61, 2.4], [3.04, 4.96, 13.33], [0.41, 1.97, 2.62], [11.78, 0.26, 3.89], [12.69, 9.17, 0.89], [13.47, 12.45, 3.82], [13.84, 0.51, 10.89], [4.78, 7.67, 12.21], [4.85, 13.03, 7.92], [10.67, 5.72, 13.81], [10.53, 12.17, 6.49]], "Se": [[9.24, 3.92, 4.4], [7.14, 12.99, 1.21], [0.17, 13.09, 6.13], [13.66, 9.24, 6.62], [6.15, 9.34, 6.81], [13.14, 0.32, 13.16], [0.99, 13.79, 2.46], [9.73, 10.76, 4.76], [2.9, 10.65, 1.3], [9.21, 7.4, 2.61], [5.77, 11.56, 9.71], [6.54, 7.72, 10.53], [3.03, 8.61, 8.57], [10.64, 0.47, 1.78], [4.63, 1.22, 13.86], [0.03, 8.58, 2.74], [6.17, 9.25, 2.86], [2.88, 1.19, 9.17], [4.09, 12.12, 4.61], [3.15, 8.33, 4.54], [6.29, 0.99, 7.64], [12.36, 6.17, 4.54], [3.93, 9.88, 12.32], [10.98, 4.08, 1.37], [12.42, 5.48, 12.26], [4.57, 4.64, 5.82], [13.84, 6.81, 9.67], [8.56, 5.32, 12.81], [1.23, 5.7, 6.72], [8.17, 1.93, 13.29], [9.27, 9.17, 13.15], [4.99, 4.15, 9.59], [0.11, 5.37, 1.57], [8.96, 11.58, 8.21], [10.28, 2.91, 10.24], [10.07, 7.27, 9.77], [11.84, 11.39, 0.95], [2.88, 6.42, 11.44], [12.84, 2.42, 4.23], [2.46, 3.09, 3.36], [1.85, 2.91, 13.35]]}}, "density": {"method": "The volume that VASP's r²SCAN+rVV10 gave after the learned potential's quench.", "known_error": "It was about 4% under the measured density in 32 chalcogenide glasses and films.", "g_per_cm3": 4.43}, "thermal_conductivity": {"method": "Calculated by the harmonic theory of Allen and Feldman, in r²SCAN+rVV10 without spin, by our plane-wave PAW DFT code. That relaxed the cell's atoms again at its volume, to 0.003 eV/Å, and found its force constants by perturbation theory, at 300 eV and Γ. They were interpolated to 4×4×4 wavevectors, with the long-ranged forces of the Born charges. A mode's diffusivity sums its couplings to the others by the heat flux, and we gave that sum's delta function a Gaussian's standard deviation of 0.46 meV, which is four spacings of the lower half of the modes. The modes have Bose–Einstein statistics, and the structure is frozen at every temperature. Anharmonicity, the long free paths of sound waves, any electrons' heat and a film's interfaces are left out.", "known_error": "It usually reads low, and it failed its check on changes. For about 35 chalcogenide glasses and films at room temperature, it gave a median of about 0.75 of the measured value, and 0.6 to 1.15 for eight in ten. Most bulk selenides read about 0.7, as did Ge₂Sb₂Te₅, the best-measured film, while one laboratory's films and two Te-rich glasses mostly read high. It followed the changes among bulk Ge–Ga–Se glasses, but among like tellurides it did worse than assuming none. Other temperatures are unchecked, and many such glasses soften or crystallise below 600 K.", "at_300_k_w_per_m_k": 0.15, "along_x_y_and_z_at_300_k_w_per_m_k": [0.174, 0.148, 0.129], "by_temperature_w_per_m_k": {"100 K": 0.133, "150 K": 0.143, "200 K": 0.147, "250 K": 0.149, "300 K": 0.15, "400 K": 0.152, "500 K": 0.152, "600 K": 0.153}}, "dielectric_response": {"method": "Perturbation theory in r²SCAN+rVV10 by our DFT code, on one shifted k-point, with the ions' part from the harmonic modes at Γ. One soft mode can dominate that part in a cell.", "known_error": "These weren't checked against measurements, and defect levels in a quenched cell's gap can inflate them. In 99 chalcogenide cells the electronic constant was a median 6% above that of a method in VASP, and the static one 9%. In this cell, the program warned that the k-points may be too few for this response.", "electronic_dielectric_constant": 8.99, "static_dielectric_constant": 11.6, "mean_born_charges_e": {"As": 0.29, "Ge": 1.97, "Se": -1.35}}, "run_times": ["r²SCAN+rVV10 relaxation, perturbation theory with a field and Allen–Feldman sums in our DFT code (98 atoms): 912 s on 16 vCPUs (AMD EPYC)."]}